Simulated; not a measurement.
{"material": "amorphous SiO₂/largely crystalline HfO₂ with an oxide layer of 75% P and 25% Nb", "family": "dipole layers between amorphous silica and largely crystalline hafnia", "design": {"dopant": "Nb", "codopant": "P", "share": 75}, "added_cations_1e14_per_cm2": {"Nb": 1.81, "P": 5.44}, "method": "Learned potentials made this structure. NEP89 quenched the two films, and PET-MAD relaxed them, and then, with every mass set to 25 u, melted the middle of the stack at 5000 K, held it at 3200 K for 4.5 ps, cooled it to 1400 K in 9 ps and then to 100 K, and relaxed it. r²SCAN at 500 eV (PAW, Γ point, dipole correction) then relaxed it for up to 12 steps, towards 0.12 eV/Å. Atoms tagged 0 stayed where the potentials put them, and those tagged 2 moved as one body. The undoped stacks' and crystalline oxides' values were calculated beforehand in the DFT code, with the same PAW files. A threshold shift is the vacuum step of a blank, which is the same stack with a layer of HfO₂, less this stack's. Each film's order is measured by the strongest Bragg peak of its outermost 12 cations, which is 1 in a perfect crystal. With only that many atoms, even a glass has a sizeable peak by chance. They are mostly atoms that are held during the melt, so either film can be less ordered nearer the layer. A cell counts only if a chain of bonds to oxygen joins the silica to the hafnia. By our own rule, a bond is within 1.25 times the sum of two covalent radii, or 3.1 Å for Ag, Cd, Hg, Tl, Pb, Bi and Po. This test wasn't applied to the blank's cells, or to those of the check against measurements. In trials with P alone, no chain of bonds joined the silica to the hafnia in 3 of 16 cells. The shift of such a cell is that of two separate faces with the oxide between them, and not of a bonded gate stack.", "check_against_measurements": "This method missed its check: for six elements, differences between mean shifts were 0.32 V off, where 0.25 was allowed and predicting no change gives 0.44. That supports a large change's direction, and not its size. The other quantities are unchecked. No measured shift was compared for Nb. No measured shift was compared for P.", "limits": "There is no silicon channel, gate metal or fixed charge, and the layer was put at the interface by hand. The potentials have no explicit long-range electrostatics. PET-MAD's energies favour large dipoles more than r²SCAN's do, so it probably exaggerates differences between layers. The slab's free faces can set its gap. The melt's height is fixed by an assumed volume for each oxide, which the added thickness mostly repeats.", "zero_of_the_shifts": "The blank only adds HfO₂ to HfO₂, which should shift nothing, yet its vacuum step lies 0.26 ± 0.05 V from that of the stack with no layer, for an unknown cause. So the zero of these shifts is unsure by about that much, and those from the blank were mostly more negative than the measured ones.", "threshold_shift_of_all_cells_V": {"mean": -0.595, "standard_error": 0.086, "cells": 114, "mean_from_the_stack_with_no_layer": -0.318}, "r2SCAN": {"vacuum_step_hafnia_less_silica_eV": -1.498, "slab_gap_eV": 3.084, "highest_filled_state_shares": {"O": 0.94, "Si": 0.0, "Hf": 0.06, "P": 0.0, "Nb": 0.0}, "lowest_empty_state_shares": {"O": 0.32, "Si": 0.0, "Hf": 0.07, "P": 0.01, "Nb": 0.59}, "threshold_shift_V": -0.072, "largest_force_left_eV_per_angstrom": 0.112, "dopants": {"Nb": {"effective_coordination_number": 4.66, "oxygen_bond_angstrom": 1.911, "share_of_its_oxygens_on_Si": 0.0, "share_of_its_oxygens_on_Hf": 0.64}, "P": {"effective_coordination_number": 3.91, "oxygen_bond_angstrom": 1.535, "share_of_its_oxygens_on_Si": 0.09, "share_of_its_oxygens_on_Hf": 0.59}}, "strongest_Bragg_peak_of_the_outermost": {"Hf": 1.0, "Si": 0.52}, "fewest_bonds_to_cut_to_part_the_films": 2, "Si_O_Si_bridges": 47, "oxygens_on_one_Si": 2, "O_O_bonds": 0}, "structure_from_the_learned_potentials": {"cell_angstrom": [10.5, 10.5, 30.0], "elements": "O Si Si O O Si Si O O Si O O O O O O Si Si O O O O O Si O O O O O Si O O Si Si Si O O O O O Si O Si O O Si O Si O O O O O O Si Si Si O Si O Si O O O O O Si Si Si O O O O O O O Hf O O Hf Hf O Hf O Hf O O Hf O O O Hf O O Hf O Hf O O Hf O O O O Hf O O O Hf Hf O O O Hf O Hf O Hf O O O Hf O Hf O Hf O O O Hf O O Hf O O Hf O Hf O O O Hf O O P O O O O O O P O O P O O O O Nb O Nb O P O O O O P O P O", "tags": "0111011010010010000011001111000001011000110100110100011000110100110110001221211212112121121222211112112222122112222121112112211212111221221121221111111111111111111111111111", "positions_angstrom": [[3.617, 1.126, 7.292], [0.032, 1.606, 11.599], [7.841, 0.454, 11.64], [7.342, 9.474, 12.087], [2.63, 7.328, 5.465], [6.981, 5.52, 11.507], [3.06, 1.282, 11.337], [6.095, 4.151, 5.702], [4.172, 5.39, 13.979], [1.507, 3.139, 6.088], [9.418, 0.23, 5.919], [2.086, 8.394, 9.911], [2.141, 4.634, 5.849], [0.182, 6.115, 5.911], [6.062, 2.805, 10.043], [10.441, 2.784, 5.756], [6.279, 2.517, 5.892], [1.749, 6.162, 6.241], [7.219, 9.412, 6.771], [8.988, 1.961, 7.842], [3.241, 10.205, 11.621], [9.408, 0.544, 12.107], [2.459, 2.173, 5.191], [8.832, 9.543, 6.872], [6.314, 4.187, 12.17], [4.404, 8.068, 11.105], [0.134, 6.443, 11.047], [9.401, 7.783, 19.145], [9.32, 8.074, 6.476], [2.61, 7.685, 8.561], [4.846, 8.746, 6.232], [6.202, 2.205, 7.491], [6.778, 5.261, 6.693], [8.167, 8.087, 12.003], [9.443, 6.507, 6.847], [7.875, 0.706, 10.035], [6.842, 1.577, 12.25], [1.699, 2.822, 7.683], [9.465, 6.393, 8.479], [7.808, 2.2, 5.441], [0.413, 7.267, 12.445], [5.957, 6.147, 10.426], [3.26, 8.761, 6.008], [8.471, 7.782, 10.426], [5.09, 1.649, 5.176], [9.194, 1.832, 6.217], [2.908, 1.579, 9.759], [2.899, 8.661, 11.303], [9.324, 9.931, 8.37], [0.603, 3.545, 14.76], [3.969, 6.852, 8.874], [2.619, 8.9, 7.486], [6.53, 4.688, 8.192], [10.357, 1.548, 9.985], [5.838, 2.71, 11.638], [3.077, 2.262, 8.319], [6.088, 8.315, 7.138], [6.265, 6.781, 6.648], [9.283, 6.408, 10.084], [1.591, 1.545, 11.992], [3.602, 1.123, 5.661], [4.295, 2.193, 11.92], [8.343, 5.433, 6.348], [1.749, 6.509, 7.849], [4.921, 6.851, 15.925], [9.637, 8.248, 12.682], [5.746, 3.326, 8.569], [9.152, 0.907, 9.058], [5.154, 7.387, 9.828], [5.972, 8.356, 8.771], [3.092, 10.142, 5.158], [4.138, 3.494, 8.419], [7.365, 6.753, 12.545], [0.295, 7.945, 22.818], [0.343, 9.696, 24.773], [7.46, 7.979, 17.371], [1.709, 9.694, 23.298], [7.885, 5.164, 17.961], [4.775, 2.357, 16.698], [6.958, 2.687, 23.317], [7.632, 6.728, 19.167], [5.547, 0.942, 22.828], [0.391, 4.483, 20.624], [3.985, 3.777, 18.704], [9.55, 4.438, 24.409], [0.859, 9.095, 17.415], [8.402, 9.692, 24.838], [4.554, 4.273, 20.688], [9.708, 3.348, 17.029], [8.069, 4.437, 23.03], [6.292, 4.656, 19.978], [6.958, 6.188, 23.316], [3.145, 9.692, 24.833], [8.404, 6.192, 24.838], [1.709, 2.693, 23.296], [4.026, 2.44, 21.134], [4.97, 7.71, 20.857], [7.748, 0.038, 18.264], [4.08, 9.49, 20.866], [6.961, 9.689, 23.312], [1.463, 9.704, 21.313], [6.886, 6.838, 21.079], [5.588, 2.688, 24.789], [5.542, 4.437, 22.83], [1.708, 6.194, 23.298], [2.824, 7.944, 23.014], [9.054, 5.053, 20.275], [8.073, 7.939, 23.025], [9.548, 7.94, 24.408], [7.864, 3.584, 19.548], [3.872, 6.095, 20.982], [5.544, 7.933, 22.83], [8.403, 2.687, 24.842], [9.55, 0.941, 24.407], [5.589, 6.186, 24.789], [4.937, 0.719, 20.885], [0.293, 4.443, 22.817], [8.05, 0.507, 20.172], [5.341, 0.824, 18.922], [8.446, 9.88, 15.334], [0.345, 2.693, 24.774], [9.277, 9.025, 17.165], [9.481, 2.118, 19.999], [4.291, 4.441, 24.41], [5.588, 9.69, 24.779], [0.355, 8.114, 20.633], [1.094, 6.246, 21.139], [2.826, 0.942, 23.012], [6.114, 4.698, 15.525], [4.291, 7.94, 24.41], [5.596, 7.495, 18.948], [5.74, 10.113, 16.34], [0.715, 0.918, 20.549], [2.822, 4.446, 23.014], [0.344, 6.192, 24.775], [7.856, 4.038, 16.243], [0.297, 0.947, 22.816], [4.293, 0.94, 24.409], [9.699, 9.987, 20.488], [1.375, 2.747, 21.143], [8.075, 0.94, 23.022], [5.386, 8.313, 17.147], [3.146, 2.693, 24.825], [3.146, 6.195, 24.83], [3.8, 3.372, 17.264], [2.37, 2.832, 17.011], [7.135, 2.795, 17.866], [1.881, 0.218, 18.981], [10.11, 2.955, 12.477], [1.919, 8.156, 19.381], [6.958, 2.182, 20.868], [2.066, 9.292, 18.325], [8.984, 5.68, 15.513], [1.003, 4.508, 18.688], [10.25, 6.45, 15.268], [9.82, 1.434, 14.488], [3.436, 9.101, 17.659], [0.879, 5.848, 16.176], [9.827, 0.586, 16.848], [6.24, 1.071, 17.359], [3.797, 4.7, 16.404], [0.838, 4.052, 16.902], [0.327, 6.32, 13.807], [4.774, 5.43, 15.302], [7.712, 1.72, 15.815], [6.733, 9.881, 21.155], [8.575, 3.585, 14.285], [8.36, 5.184, 10.668], [9.918, 2.978, 14.024], [1.87, 8.002, 12.401], [8.931, 0.784, 15.63], [10.036, 7.891, 15.63]]}, "structure_after_r2SCAN": {"cell_angstrom": [10.5, 10.5, 30.0], "elements": "O Si Si O O Si Si O O Si O O O O O O Si Si O O O O O Si O O O O O Si O O Si Si Si O O O O O Si O Si O O Si O Si O O O O O O Si Si Si O Si O Si O O O O O Si Si Si O O O O O O O Hf O O Hf Hf O Hf O Hf O O Hf O O O Hf O O Hf O Hf O O Hf O O O O Hf O O O Hf Hf O O O Hf O Hf O Hf O O O Hf O Hf O Hf O O O Hf O O Hf O O Hf O Hf O O O Hf O O P O O O O O O P O O P O O O O Nb O Nb O P O O O O P O P O", "tags": "0111011010010010000011001111000001011000110100110100011000110100110110001221211212112121121222211112112222122112222121112112211212111221221121221111111111111111111111111111", "positions_angstrom": [[3.617, 1.126, 7.292], [0.062, 1.706, 11.583], [7.845, 0.558, 11.66], [7.355, 9.566, 12.07], [2.63, 7.328, 5.465], [7.002, 5.586, 11.528], [3.083, 1.345, 11.339], [6.095, 4.151, 5.702], [4.396, 5.82, 13.789], [1.507, 3.139, 6.088], [9.418, 0.23, 5.919], [2.136, 8.456, 9.894], [2.141, 4.634, 5.849], [0.182, 6.115, 5.911], [6.071, 2.843, 10.052], [10.441, 2.784, 5.756], [6.279, 2.517, 5.892], [1.749, 6.162, 6.241], [7.219, 9.412, 6.771], [8.988, 1.961, 7.842], [3.366, 10.28, 11.583], [9.387, 0.744, 12.162], [2.459, 2.173, 5.191], [8.832, 9.543, 6.872], [6.331, 4.253, 12.18], [4.436, 8.088, 11.096], [0.163, 6.565, 10.989], [9.546, 8.255, 18.97], [9.32, 8.074, 6.476], [2.61, 7.685, 8.561], [4.846, 8.746, 6.232], [6.202, 2.205, 7.491], [6.778, 5.261, 6.693], [8.169, 8.18, 11.949], [9.443, 6.507, 6.847], [7.898, 0.762, 10.049], [6.818, 1.651, 12.262], [1.699, 2.822, 7.683], [9.465, 6.393, 8.479], [7.808, 2.2, 5.441], [0.446, 7.447, 12.343], [5.976, 6.164, 10.421], [3.26, 8.761, 6.008], [8.445, 7.83, 10.377], [5.09, 1.649, 5.176], [9.194, 1.832, 6.217], [2.899, 1.609, 9.764], [2.965, 8.752, 11.27], [9.324, 9.931, 8.37], [0.818, 3.92, 14.583], [3.969, 6.852, 8.874], [2.619, 8.9, 7.486], [6.53, 4.688, 8.192], [10.39, 1.542, 9.975], [5.834, 2.79, 11.644], [3.077, 2.262, 8.319], [6.088, 8.315, 7.138], [6.265, 6.781, 6.648], [9.286, 6.462, 10.075], [1.607, 1.528, 12.003], [3.602, 1.123, 5.661], [4.28, 2.305, 11.916], [8.343, 5.433, 6.348], [1.749, 6.509, 7.849], [5.095, 7.265, 15.764], [9.66, 8.413, 12.558], [5.746, 3.326, 8.569], [9.169, 0.912, 9.059], [5.159, 7.389, 9.821], [5.972, 8.356, 8.771], [3.092, 10.142, 5.158], [4.138, 3.494, 8.419], [7.389, 6.852, 12.529], [0.442, 8.464, 22.656], [0.49, 10.215, 24.611], [7.607, 8.38, 17.186], [1.856, 10.214, 23.136], [8.069, 5.571, 17.816], [4.988, 2.819, 16.549], [7.105, 3.207, 23.155], [7.764, 7.161, 19.0], [5.694, 1.462, 22.666], [0.57, 5.001, 20.465], [4.215, 4.284, 18.525], [9.697, 4.958, 24.247], [1.03, 9.51, 17.218], [8.549, 10.211, 24.676], [4.758, 4.824, 20.533], [9.902, 3.72, 16.863], [8.216, 4.957, 22.868], [6.501, 5.181, 19.816], [7.105, 6.708, 23.154], [3.292, 10.212, 24.671], [8.551, 6.711, 24.676], [1.856, 3.213, 23.134], [4.181, 2.999, 20.973], [5.154, 8.278, 20.688], [7.88, 0.426, 18.101], [4.22, 10.041, 20.731], [7.108, 10.209, 23.15], [1.59, 10.216, 21.143], [7.06, 7.364, 20.918], [5.735, 3.207, 24.627], [5.69, 4.956, 22.668], [1.855, 6.714, 23.136], [2.971, 8.464, 22.852], [9.232, 5.532, 20.119], [8.22, 8.459, 22.863], [9.695, 8.46, 24.246], [8.048, 4.046, 19.4], [4.079, 6.644, 20.832], [5.691, 8.453, 22.668], [8.55, 3.207, 24.68], [9.697, 1.46, 24.245], [5.736, 6.705, 24.627], [5.08, 1.273, 20.728], [0.44, 4.962, 22.655], [8.18, 0.973, 19.994], [5.53, 1.301, 18.774], [8.617, 10.282, 15.164], [0.492, 3.213, 24.612], [9.44, 9.407, 17.01], [9.604, 2.566, 19.812], [4.438, 4.961, 24.249], [5.734, 10.209, 24.618], [0.504, 8.617, 20.468], [1.264, 6.757, 20.98], [2.974, 1.461, 22.85], [6.296, 5.114, 15.381], [4.438, 8.46, 24.249], [5.754, 7.999, 18.784], [5.891, 10.546, 16.17], [0.844, 1.414, 20.372], [2.969, 4.966, 22.852], [0.491, 6.711, 24.613], [8.028, 4.429, 16.106], [0.444, 1.467, 22.654], [4.44, 1.46, 24.247], [9.819, 10.468, 20.348], [1.498, 3.238, 20.983], [8.222, 1.46, 22.86], [5.548, 8.745, 16.959], [3.293, 3.212, 24.663], [3.293, 6.714, 24.668], [4.0, 3.827, 17.107], [2.577, 3.24, 16.896], [7.336, 3.203, 17.738], [1.99, 0.676, 18.783], [10.277, 3.172, 12.334], [2.065, 8.64, 19.221], [7.108, 2.676, 20.734], [2.216, 9.751, 18.142], [9.113, 6.066, 15.45], [1.178, 4.927, 18.528], [10.383, 6.81, 15.17], [10.026, 1.819, 14.406], [3.596, 9.563, 17.498], [1.032, 6.246, 16.066], [9.959, 0.974, 16.742], [6.42, 1.492, 17.193], [3.95, 5.116, 16.192], [1.028, 4.436, 16.749], [0.398, 6.55, 13.719], [4.968, 5.851, 15.126], [7.885, 2.119, 15.667], [6.861, 10.378, 20.998], [8.792, 3.984, 14.136], [8.388, 5.242, 10.703], [10.118, 3.337, 13.881], [1.898, 8.169, 12.359], [9.099, 1.171, 15.504], [10.183, 8.266, 15.465]]}, "notes_on_the_results": {"note": "This is one small cell. Its step scatters from cell to cell by 0.6 to 1.2 V, depending on the layer, so only the mean of many is a prediction. A state's shares are as the DFT code divides it among the atoms, and another division would give other shares. In 30 of the 114 cells in the mean, cutting 3 bonds or fewer would part the two films. The other 84 have a mean shift of −0.62 ± 0.10 V."}, "run_times": ["melt and quench of 2 cells with the learned potential PET-MAD, 64 runs (172 atoms): 2,128 to 6,033 s each on 4 vCPUs (AMD EPYC, Intel Xeon).", "r²SCAN relaxation, 127 runs (172 atoms): 105 to 955 s each on 16 vCPUs (AMD EPYC, Intel Xeon).", "HSE06 single point, 3 runs (172 atoms): 422 to 523 s each on 16 vCPUs (AMD EPYC, Intel Xeon)."]}